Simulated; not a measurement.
{"series": "TaH2(Cp)* → TaH(Cp)* + H* (Cp is cyclopentadienyl, C5H5), on the clean faces of conductors", "what_changes": "the face", "about": "These values are gathered from the members' own records, and the series may have further members that aren't given here. A pair of members is compared in the methods that have both. The methods disagree on it if two put it in opposite orders, each by more than any stated margin, and it's otherwise too close to tell if one is within that margin. Signs are counted likewise. A percentage is null where the mean size is within the margin. Agreement between methods doesn't show that they're right.", "quantities": [{"quantity": "the reaction's energy, in eV", "methods_and_checks": ["Plane-wave PAW DFT. rev-vdW-DF2 made the structures and vibrations, from starts that learned potentials proposed, and r²SCAN+rVV10, optB88-vdW and RPBE are single points on those structures. optB88-vdW is close kin to rev-vdW-DF2, so their agreement shows little, and RPBE has no dispersion, so it binds large fragments too weakly. A star marks what is adsorbed. Each fragment is alone in its cell on a clean face, where a film that grows is crowded and rough. Energies are electronic, with no zero-point energy unless they say so. Against 9 binding energies of H, O and small molecules on Ru, Rh and Ir, derived from measurements, the mean absolute error was 0.33 eV (29% of the mean size) in rev-vdW-DF2, 0.49 (43%) in r²SCAN+rVV10, 0.33 (29%) in optB88-vdW and 0.29 (25%) in RPBE. In rev-vdW-DF2, all of them were too strong. RPBE's error is mostly that of NH₃ and two alkanes, which it binds too weakly or not at all. In rev-vdW-DF2, 7 differences between them of over 0.2 eV (0.61 on average) were 25% off, and 100% had the right sign. So rev-vdW-DF2 missed our pass mark (0.2 eV and 25%, with differences under 50% off and 85% right in sign). Trends between faces are barely tested. No measured case had a halogen, a precursor or a large ligand, or was on Mo or a compound. In all 26 whole reactions that were checked against tabulated enthalpies (of metal halides, carbonyls and RuO₄), all four methods put the way from the gaseous precursor to the film too far uphill, by a mean 1.6 to 1.9 eV a molecule (47% to 57% of the mean size). Their spread doesn't show this error, and how it's shared among the steps is unknown."], "members": [{"member": "TaSi₂(10-12)", "note": "TaH2(Cp)* moves an atom of the slab by 1.53 Å, so it doesn't simply lie on the face as that was cut.", "rev-vdW-DF2": -0.17, "r²SCAN+rVV10": -0.25, "optB88-vdW": -0.13, "RPBE": -0.31}, {"member": "ε-TaN(10-11)", "rev-vdW-DF2": -0.02, "r²SCAN+rVV10": -0.01, "optB88-vdW": -0.02, "RPBE": 0.01}], "agreement": {"margin": 0.05, "all methods but RPBE": {"on_each_member's_sign": {"agree": 1, "disagree": 0, "too_close_to_tell": 1}, "on_each_pair's_order": {"agree": 1, "disagree": 0}}, "all methods": {"on_each_member's_sign": {"agree": 1, "disagree": 0, "too_close_to_tell": 1}, "on_each_pair's_order": {"agree": 1, "disagree": 0}}, "r²SCAN+rVV10 against rev-vdW-DF2": {"on_each_member's_sign": {"agree": 1, "disagree": 0, "too_close_to_tell": 1}, "on_each_pair's_order": {"agree": 1, "disagree": 0}, "mean_difference": -0.035, "mean_absolute_difference_as_percent_of_the_mean_size": 47.4, "mean_absolute_difference_in_changes_between_members_as_percent_of_their_mean_size": 60.0}, "optB88-vdW against rev-vdW-DF2": {"on_each_member's_sign": {"agree": 1, "disagree": 0, "too_close_to_tell": 1}, "on_each_pair's_order": {"agree": 1, "disagree": 0}, "mean_difference": 0.02, "mean_absolute_difference_as_percent_of_the_mean_size": 21.1, "mean_absolute_difference_in_changes_between_members_as_percent_of_their_mean_size": 26.7}, "RPBE against rev-vdW-DF2": {"on_each_member's_sign": {"agree": 1, "disagree": 0, "too_close_to_tell": 1}, "on_each_pair's_order": {"agree": 1, "disagree": 0}, "mean_difference": -0.055, "mean_absolute_difference_as_percent_of_the_mean_size": 89.5, "mean_absolute_difference_in_changes_between_members_as_percent_of_their_mean_size": 113.3}}}, {"quantity": "the barrier, as the rise from the reactants to the highest of them, the top and the products, in eV", "methods_and_checks": ["Plane-wave PAW DFT. rev-vdW-DF2 made the structures and vibrations, from starts that learned potentials proposed, and r²SCAN+rVV10, optB88-vdW and RPBE are single points on those structures. optB88-vdW is close kin to rev-vdW-DF2, so their agreement shows little, and RPBE has no dispersion, so it binds large fragments too weakly. A star marks what is adsorbed. Each fragment is alone in its cell on a clean face, where a film that grows is crowded and rough. Energies are electronic, with no zero-point energy unless they say so. Against 15 barriers of small molecules on Ru, Rh, Ir and NiAl, derived from measurements (three are those of functionals that match molecular beams, one of them RPBE), the mean absolute error was 0.41 eV (46% of the mean size) in rev-vdW-DF2, 0.50 (55%) in r²SCAN+rVV10, 0.35 (39%) in optB88-vdW and 0.16 (18%) in RPBE. On average rev-vdW-DF2 put the 7 from the gas 0.56 eV (77%) too low, the 5 splittings on the surface 0.29 eV (31%) too low and the 3 recombinations 0.28 eV (22%) too high. In rev-vdW-DF2, 29 differences between them of over 0.2 eV (0.87 on average) were 58% off, and 86% had the right sign. So rev-vdW-DF2 missed our pass mark (0.2 eV and 25%, with differences under 50% off and 85% right in sign). RPBE met it. Trends between faces are barely tested. No measured case had a halogen, a precursor or a large ligand, or was on Mo or a silicide. In all 26 whole reactions that were checked against tabulated enthalpies (of metal halides, carbonyls and RuO₄), all four methods put the way from the gaseous precursor to the film too far uphill, by a mean 1.6 to 1.9 eV a molecule (47% to 57% of the mean size). Their spread doesn't show this error, and how it's shared among the steps is unknown."], "members": [{"member": "TaSi₂(10-12)", "note": "TaH2(Cp)* moves an atom of the slab by 1.53 Å, so it doesn't simply lie on the face as that was cut.", "rev-vdW-DF2": 0.26, "r²SCAN+rVV10": 0.17, "optB88-vdW": 0.28, "RPBE": 0.11}, {"member": "ε-TaN(10-11)", "rev-vdW-DF2": 0.66, "r²SCAN+rVV10": 0.72, "optB88-vdW": 0.69, "RPBE": 0.71}], "agreement": {"margin": 0.05, "all methods but RPBE": {"on_each_member's_sign": {"agree": 2, "disagree": 0}, "on_each_pair's_order": {"agree": 1, "disagree": 0}}, "all methods": {"on_each_member's_sign": {"agree": 2, "disagree": 0}, "on_each_pair's_order": {"agree": 1, "disagree": 0}}, "r²SCAN+rVV10 against rev-vdW-DF2": {"on_each_member's_sign": {"agree": 2, "disagree": 0}, "on_each_pair's_order": {"agree": 1, "disagree": 0}, "mean_difference": -0.015, "mean_absolute_difference_as_percent_of_the_mean_size": 16.3, "mean_absolute_difference_in_changes_between_members_as_percent_of_their_mean_size": 37.5}, "optB88-vdW against rev-vdW-DF2": {"on_each_member's_sign": {"agree": 2, "disagree": 0}, "on_each_pair's_order": {"agree": 1, "disagree": 0}, "mean_difference": 0.025, "mean_absolute_difference_as_percent_of_the_mean_size": 5.4, "mean_absolute_difference_in_changes_between_members_as_percent_of_their_mean_size": 2.5}, "RPBE against rev-vdW-DF2": {"on_each_member's_sign": {"agree": 2, "disagree": 0}, "on_each_pair's_order": {"agree": 1, "disagree": 0}, "mean_difference": -0.05, "mean_absolute_difference_as_percent_of_the_mean_size": 21.7, "mean_absolute_difference_in_changes_between_members_as_percent_of_their_mean_size": 50.0}}}]}